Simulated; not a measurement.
{"material": "amorphous Ga₀.₇Al₀.₃O₀.₉₁N₀.₃₉ on InAlAs₂", "family": "amorphous insulators on silicon, germanium and other cubic channels", "design": {"channel": "InAlAs2", "host": "Ga", "guest": "Al", "share": 0.3, "nitrogen": 0.3}, "what": "one periodic stack of amorphous Ga₀.₇Al₀.₃O₀.₉₁N₀.₃₉ and InAlAs₂(001), with two interfaces", "formula": "Al47Ga54In24As40N33O78", "method": "A stack is periodic, with two abrupt interfaces on InAlAs₂(001), and has no native oxide, interlayer, hydrogen or fixed charge. Both of the channel's faces end in Al and In. The insulator has just enough extra anions to take the electrons of the faces' cut bonds. The channel is an unstrained, ordered cell of eight atoms, and not a random alloy. The insulator was melted and quenched between the faces by the learned potential PET-MAD, with every mass set to 25 u, under restraints that keep the channel whole, its back bonds free of anions, the anions apart and the film unpolarised. Then r²SCAN relaxed it for up to about eight steps at one k-point, with the channel's inner planes held, and lined up the two sides by the potentials at their atoms. The insulator's edges are medians over 6 cells of the glass alone, which PET-MAD quenched and r²SCAN relaxed. They are from PBE0 with 1/ε∞ of exact exchange, in one snapshot of PET-MAD's zero-point and 300 K vibrations. The channel's edges are HSE06's at r²SCAN's lattice, with the valence edge raised as spin–orbit coupling raises r²SCAN's. The code is our DFT code, but for the channel's lattice and spin–orbit shift and the glass's ε∞, which are VASP's.", "check_against_measurements": {"summary": "This method failed its check, against internal photoemission from one group on 12 channels and photoemission from seven groups on silicon. Between channels, a change in the insulator's conduction edge over the channel's valence edge was 0.68 eV off (root mean square), where 0.5 was allowed and predicting no change gives 0.70. A change of insulator was 0.69 eV off for electrons, against 0.64, and 0.87 for holes, against 0.92. Without silica, both were about twice as far off as predicting no change. Against internal photoemission, the conduction edges of insulators other than silica lay 0.5 eV too low on silicon, on average, and 0.5 eV too high on germanium. Barriers for holes were 0.7 eV too high on average, and Al₂O₃'s and HfO₂'s on silicon 0.9 to 2.3 eV too high. Nine of the alloy channels weren't compared, SiGe among them. The channel's gap, which the barrier for electrons subtracts, is unchecked, as are the density, the permittivity and the bonds.", "properties": {}}, "caveats": ["The potential feels no long-range field, and it sets where the ions near the interface end up, and so the interface's dipole. Melting eight pairs again in r²SCAN moved their mean barriers by up to 0.7 eV, and the standard errors leave that out.", "A stack has a gap if r²SCAN gives it over 0.3 eV at its one k-point. The others are averaged in, and the mean is unsound if they are the majority.", "By our own rule, a cell is partly crystallised if its cations' strongest Bragg peak is over half a perfect crystal's. Glassy ones have 0.15 to 0.4 of it, and some lie between.", "The hybrid's gaps of these glasses can miss those of real films by about 2 eV either way. Silica's is 9.9 eV against a measured 8.9 (Afanas'ev and Stesmans, 2000)."], "this_stack": {"electron_barrier_ev": 0.003, "hole_barrier_ev": 2.666, "r2scan_gap_at_one_k_point_ev": 1.197}, "mean_of_all_stacks": {"electron_barrier_ev": 0.018, "hole_barrier_ev": 2.652, "percent_with_a_gap": 100.0}, "partly_crystallised": false, "strongest_bragg_peak_of_the_cations": 0.198, "mean_atom_of_the_channel_faces": {"bonds_to_insulator_anions": 2.062, "bonds_to_insulator_cations": 0.438, "bonds_along_the_face": 0.0, "share_with_under_four_bonds": 0.125}, "largest_force_left_ev_angstrom": 0.07, "quench_ps": 13.8, "structure_from_learned_potential": {"lattice_angstrom": [[11.771, 0.0, 0.0], [0.0, 11.771, 0.0], [0.0, 0.0, 33.891]], "sites_fractional": [["Al", 0.0351, 0.0381, 0.4371], ["In", 0.2624, 0.2517, 0.4319], ["Al", 0.029, 0.5528, 0.4261], ["In", 0.2513, 0.7701, 0.4304], ["Al", 0.5194, 0.0, 0.4271], ["In", 0.7371, 0.2347, 0.4383], ["Al", 0.5138, 0.5211, 0.4356], ["In", 0.7197, 0.7264, 0.4367], ["As", 0.1225, 0.3887, 0.3928], ["As", 0.3987, 0.1339, 0.3883], ["As", 0.1197, 0.8966, 0.3883], ["As", 0.3968, 0.6429, 0.3911], ["As", 0.6184, 0.379, 0.3943], ["As", 0.8909, 0.1329, 0.3932], ["As", 0.6248, 0.8677, 0.3863], ["As", 0.8811, 0.6434, 0.3881], ["Al", 0.0039, 0.2575, 0.3491], ["In", 0.2596, 0.0098, 0.3458], ["Al", 0.0064, 0.7638, 0.3467], ["In", 0.2607, 0.51, 0.3484], ["Al", 0.5083, 0.2589, 0.3466], ["In", 0.7609, 0.0058, 0.3482], ["Al", 0.504, 0.7548, 0.3448], ["In", 0.7535, 0.5017, 0.3479], ["As", 0.1142, 0.125, 0.3039], ["As", 0.3858, 0.375, 0.3039], ["As", 0.1142, 0.625, 0.3039], ["As", 0.3858, 0.875, 0.3039], ["As", 0.6142, 0.125, 0.3039], ["As", 0.8858, 0.375, 0.3039], ["As", 0.6142, 0.625, 0.3039], ["As", 0.8858, 0.875, 0.3039], ["Al", 0.0, 0.0, 0.2605], ["In", 0.25, 0.25, 0.2605], ["Al", 0.0, 0.5, 0.2605], ["In", 0.25, 0.75, 0.2605], ["Al", 0.5, 0.0, 0.2605], ["In", 0.75, 0.25, 0.2605], ["Al", 0.5, 0.5, 0.2605], ["In", 0.75, 0.75, 0.2605], ["As", 0.1142, 0.375, 0.2171], ["As", 0.3858, 0.125, 0.2171], ["As", 0.1142, 0.875, 0.2171], ["As", 0.3858, 0.625, 0.2171], ["As", 0.6142, 0.375, 0.2171], ["As", 0.8858, 0.125, 0.2171], ["As", 0.6142, 0.875, 0.2171], ["As", 0.8858, 0.625, 0.2171], ["Al", 0.0, 0.25, 0.1737], ["In", 0.25, 0.0, 0.1737], ["Al", 0.0, 0.75, 0.1737], ["In", 0.25, 0.5, 0.1737], ["Al", 0.5, 0.25, 0.1737], ["In", 0.75, 0.0, 0.1737], ["Al", 0.5, 0.75, 0.1737], ["In", 0.75, 0.5, 0.1737], ["As", 0.1142, 0.125, 0.1302], ["As", 0.3858, 0.375, 0.1302], ["As", 0.1142, 0.625, 0.1302], ["As", 0.3858, 0.875, 0.1302], ["As", 0.6142, 0.125, 0.1302], ["As", 0.8858, 0.375, 0.1302], ["As", 0.6142, 0.625, 0.1302], ["As", 0.8858, 0.875, 0.1302], ["Al", 0.0057, 0.9977, 0.0856], ["In", 0.2555, 0.2443, 0.0855], ["Al", 0.9971, 0.4993, 0.0868], ["In", 0.2439, 0.7617, 0.0849], ["Al", 0.5068, 0.995, 0.0857], ["In", 0.7526, 0.2442, 0.0834], ["Al", 0.4988, 0.5022, 0.0882], ["In", 0.7613, 0.7386, 0.0864], ["As", 0.112, 0.3706, 0.0445], ["As", 0.3938, 0.1177, 0.0406], ["As", 0.1011, 0.8694, 0.037], ["As", 0.4057, 0.6454, 0.0449], ["As", 0.5977, 0.3695, 0.0457], ["As", 0.9079, 0.1283, 0.0402], ["As", 0.6315, 0.8714, 0.0427], ["As", 0.899, 0.6234, 0.04], ["Al", 0.0105, 0.28, 0.9848], ["In", 0.2421, 0.003, 0.0005], ["Al", 0.0123, 0.7321, 0.9685], ["In", 0.2425, 0.5304, 0.0173], ["Al", 0.5193, 0.23, 0.9945], ["In", 0.8084, 0.9566, 0.0049], ["Al", 0.5398, 0.7387, 0.9945], ["In", 0.7307, 0.5087, 0.0105], ["N", 0.9829, 0.2077, 0.8089], ["Ga", 0.8951, 0.458, 0.9352], ["Ga", 0.6004, 0.3858, 0.7906], ["N", 0.4478, 0.961, 0.6999], ["N", 0.4737, 0.757, 0.6269], ["O", 0.9128, 0.4771, 0.8775], ["N", 0.4541, 0.2381, 0.5677], ["Ga", 0.3709, 0.3754, 0.5888], ["O", 0.7958, 0.3388, 0.8462], ["Al", 0.1653, 0.22, 0.6375], ["Ga", 0.1022, 0.9917, 0.5209], ["O", 0.6399, 0.2347, 0.7983], ["O", 0.1361, 0.1083, 0.6036], ["N", 0.1253, 0.751, 0.8247], ["O", 0.4865, 0.6809, 0.8409], ["Al", 0.1456, 0.5308, 0.9429], ["Ga", 0.3473, 0.051, 0.6661], ["Ga", 0.6214, 0.5057, 0.6094], ["O", 0.8773, 0.2796, 0.4791], ["N", 0.7147, 0.6035, 0.891], ["O", 0.0121, 0.7102, 0.6213], ["N", 0.7841, 0.0273, 0.5247], ["O", 0.6929, 0.3868, 0.5866], ["O", 0.8878, 0.266, 0.5687], ["O", 0.072, 0.7996, 0.9223], ["O", 0.3641, 0.1349, 0.7467], ["O", 0.7873, 0.1445, 0.7477], ["N", 0.351, 0.8556, 0.784], ["Ga", 0.9787, 0.9068, 0.7479], ["O", 0.312, 0.9483, 0.6242], ["O", 0.9027, 0.8656, 0.695], ["O", 0.7396, 0.9079, 0.75], ["Ga", 0.9752, 0.1391, 0.9221], ["Ga", 0.5637, 0.0898, 0.6887], ["N", 0.2662, 0.3343, 0.6277], ["Ga", 0.1367, 0.491, 0.5509], ["O", 0.013, 0.2427, 0.6364], ["Ga", 0.0126, 0.669, 0.7404], ["Al", 0.3717, 0.9278, 0.5015], ["O", 0.6293, 0.5796, 0.4648], ["O", 0.3214, 0.3564, 0.7026], ["O", 0.7663, 0.0761, 0.8306], ["O", 0.4509, 0.3378, 0.7838], ["O", 0.7877, 0.2623, 0.6691], ["Ga", 0.6042, 0.2962, 0.5516], ["O", 0.9548, 0.9446, 0.8036], ["O", 0.7123, 0.4036, 0.7476], ["Ga", 0.7593, 0.7405, 0.5439], ["O", 0.6597, 0.6188, 0.5586], ["Ga", 0.9326, 0.8696, 0.9089], ["Ga", 0.2046, 0.4716, 0.8603], ["N", 0.8937, 0.7602, 0.8679], ["Ga", 0.6397, 0.7663, 0.6206], ["Ga", 0.7068, 0.0406, 0.7808], ["Ga", 0.4149, 0.3154, 0.6597], ["Al", 0.735, 0.2648, 0.7211], ["O", 0.9769, 0.6541, 0.6876], ["O", 0.3937, 0.4692, 0.4578], ["Ga", 0.8699, 0.1729, 0.5216], ["Al", 0.2628, 0.2337, 0.7279], ["Al", 0.0081, 0.7914, 0.6677], ["Ga", 0.6365, 0.0713, 0.5034], ["O", 0.2632, 0.2335, 0.8149], ["O", 0.8162, 0.467, 0.5288], ["O", 0.3774, 0.8338, 0.548], ["O", 0.1421, 0.3058, 0.7512], ["Ga", 0.7219, 0.7395, 0.862], ["N", 0.0427, 0.4075, 0.9501], ["Al", 0.9517, 0.3398, 0.8486], ["O", 0.2823, 0.4819, 0.9582], ["Ga", 0.8708, 0.8971, 0.5009], ["Ga", 0.9418, 0.1754, 0.7555], ["O", 0.6777, 0.6141, 0.6436], ["Ga", 0.8101, 0.5221, 0.7621], ["O", 0.7279, 0.648, 0.7376], ["O", 0.606, 0.4732, 0.8345], ["N", 0.3127, 0.83, 0.8787], ["O", 0.2665, 0.0337, 0.519], ["Ga", 0.6254, 0.5309, 0.9299], ["Al", 0.7527, 0.7683, 0.7721], ["N", 0.1239, 0.8755, 0.5619], ["Ga", 0.8611, 0.4154, 0.5831], ["Ga", 0.3723, 0.155, 0.5261], ["N", 0.474, 0.4589, 0.6269], ["Ga", 0.0024, 0.5515, 0.6433], ["O", 0.4822, 0.498, 0.9071], ["O", 0.6723, 0.1941, 0.902], ["N", 0.2652, 0.3507, 0.8922], ["O", 0.9247, 0.31, 0.7217], ["O", 0.9459, 0.0201, 0.8887], ["Ga", 0.3399, 0.9526, 0.91], ["Ga", 0.4136, 0.9732, 0.7559], ["O", 0.0866, 0.4012, 0.8288], ["Ga", 0.4192, 0.6069, 0.6494], ["O", 0.4838, 0.0436, 0.514], ["O", 0.8835, 0.2211, 0.956], ["O", 0.1203, 0.1538, 0.4543], ["O", 0.499, 0.6594, 0.6973], ["N", 0.2168, 0.1397, 0.6822], ["Ga", 0.1779, 0.751, 0.8796], ["Al", 0.3773, 0.3979, 0.9288], ["O", 0.6922, 0.8345, 0.9077], ["O", 0.6746, 0.2258, 0.5099], ["N", 0.4571, 0.2796, 0.9493], ["N", 0.6981, 0.039, 0.6678], ["O", 0.6583, 0.8039, 0.6787], ["Ga", 0.0974, 0.0371, 0.6899], ["O", 0.4272, 0.9171, 0.4533], ["O", 0.6507, 0.167, 0.9839], ["N", 0.1039, 0.8018, 0.7361], ["Ga", 0.6626, 0.5198, 0.5161], ["Ga", 0.7528, 0.995, 0.5801], ["O", 0.0972, 0.1826, 0.9557], ["N", 0.1293, 0.6462, 0.536], ["Al", 0.0422, 0.4041, 0.7297], ["O", 0.9181, 0.6232, 0.9401], ["O", 0.0203, 0.4853, 0.5878], ["Al", 0.5201, 0.1264, 0.6021], ["N", 0.1359, 0.5908, 0.8911], ["O", 0.0912, 0.9163, 0.6546], ["Ga", 0.1635, 0.9543, 0.6071], ["O", 0.875, 0.0712, 0.6091], ["O", 0.1042, 0.6653, 0.4488], ["Ga", 0.5644, 0.9077, 0.9235], ["N", 0.875, 0.8344, 0.9614], ["N", 0.4811, 0.0229, 0.903], ["Ga", 0.6916, 0.215, 0.8491], ["Al", 0.7662, 0.1443, 0.6376], ["Al", 0.7575, 0.492, 0.8534], ["Ga", 0.9266, 0.0718, 0.834], ["O", 0.2976, 0.4608, 0.5497], ["N", 0.7436, 0.4197, 0.9497], ["Al", 0.4205, 0.8768, 0.5956], ["Ga", 0.1282, 0.2324, 0.5054], ["O", 0.1252, 0.6354, 0.9794], ["O", 0.9036, 0.7513, 0.7724], ["O", 0.2581, 0.8263, 0.4872], ["Ga", 0.4886, 0.8178, 0.6807], ["O", 0.2337, 0.0029, 0.9421], ["Al", 0.6501, 0.6566, 0.6936], ["O", 0.9709, 0.519, 0.7535], ["O", 0.6872, 0.7991, 0.8153], ["O", 0.5487, 0.0409, 0.7756], ["Ga", 0.0239, 0.7455, 0.5691], ["Al", 0.3724, 0.315, 0.8345], ["N", 0.7371, 0.8385, 0.587], ["Ga", 0.7608, 0.9239, 0.6951], ["Al", 0.1293, 0.2733, 0.8042], ["Al", 0.9292, 0.3353, 0.6663], ["N", 0.9163, 0.7457, 0.527], ["O", 0.6702, 0.1476, 0.5952], ["N", 0.6464, 0.6394, 0.9733], ["Ga", 0.2336, 0.7695, 0.5365], ["N", 0.0049, 0.9445, 0.4781], ["O", 0.9558, 0.5352, 0.472], ["Ga", 0.3786, 0.406, 0.5049], ["N", 0.2932, 0.2676, 0.4958], ["O", 0.8705, 0.454, 0.638], ["O", 0.6322, 0.0801, 0.4485], ["Ga", 0.1387, 0.2986, 0.918], ["O", 0.4865, 0.2512, 0.8592], ["N", 0.0741, 0.4342, 0.6781], ["Ga", 0.9741, 0.6252, 0.8851], ["O", 0.0693, 0.3833, 0.5146], ["O", 0.4828, 0.8275, 0.9592], ["O", 0.7334, 0.8095, 0.4908], ["N", 0.0308, 0.135, 0.5352], ["Al", 0.9255, 0.4104, 0.4984], ["N", 0.0132, 0.0541, 0.7324], ["O", 0.5866, 0.2219, 0.7197], ["Al", 0.0232, 0.6623, 0.4944], ["Ga", 0.2005, 0.8091, 0.7809], ["Al", 0.2267, 0.4411, 0.6677], ["Ga", 0.7631, 0.717, 0.943], ["Ga", 0.3958, 0.7996, 0.834], ["Ga", 0.7273, 0.2573, 0.9494], ["Ga", 0.5023, 0.1943, 0.7685], ["N", 0.4625, 0.1636, 0.6513], ["Al", 0.9896, 0.1619, 0.5901], ["O", 0.3533, 0.4732, 0.8369], ["Ga", 0.9749, 0.795, 0.8221], ["O", 0.5198, 0.9827, 0.5939], ["O", 0.806, 0.5663, 0.8119], ["O", 0.5372, 0.4233, 0.5239], ["O", 0.0142, 0.2488, 0.8851], ["Al", 0.4802, 0.5417, 0.8553], ["O", 0.2722, 0.5787, 0.6588], ["Ga", 0.5038, 0.1814, 0.9078]]}, "structure_after_r2scan": {"lattice_angstrom": [[11.771, 0.0, 0.0], [0.0, 11.771, 0.0], [0.0, 0.0, 33.891]], "sites_fractional": [["Al", 0.0247, 0.0276, 0.4379], ["In", 0.253, 0.2409, 0.4336], ["Al", 0.0181, 0.5391, 0.4261], ["In", 0.2389, 0.757, 0.4309], ["Al", 0.509, 0.9899, 0.4284], ["In", 0.7287, 0.221, 0.4372], ["Al", 0.5045, 0.5083, 0.4368], ["In", 0.7071, 0.7144, 0.4374], ["As", 0.1176, 0.3792, 0.3934], ["As", 0.3918, 0.1271, 0.3898], ["As", 0.1127, 0.889, 0.3893], ["As", 0.391, 0.636, 0.3927], ["As", 0.6126, 0.3708, 0.3949], ["As", 0.8856, 0.1259, 0.393], ["As", 0.619, 0.8613, 0.3875], ["As", 0.8733, 0.6383, 0.3892], ["Al", 0.9994, 0.2522, 0.3485], ["In", 0.2535, 0.0029, 0.3463], ["Al", 0.0006, 0.7582, 0.347], ["In", 0.2558, 0.5039, 0.3488], ["Al", 0.5018, 0.2528, 0.347], ["In", 0.755, 0.9994, 0.348], ["Al", 0.4983, 0.7494, 0.3453], ["In", 0.7477, 0.4962, 0.3479], ["As", 0.1142, 0.125, 0.3039], ["As", 0.3858, 0.375, 0.3039], ["As", 0.1142, 0.625, 0.3039], ["As", 0.3858, 0.875, 0.3039], ["As", 0.6142, 0.125, 0.3039], ["As", 0.8858, 0.375, 0.3039], ["As", 0.6142, 0.625, 0.3039], ["As", 0.8858, 0.875, 0.3039], ["Al", 0.0, 0.0, 0.2605], ["In", 0.25, 0.25, 0.2605], ["Al", 0.0, 0.5, 0.2605], ["In", 0.25, 0.75, 0.2605], ["Al", 0.5, 0.0, 0.2605], ["In", 0.75, 0.25, 0.2605], ["Al", 0.5, 0.5, 0.2605], ["In", 0.75, 0.75, 0.2605], ["As", 0.1142, 0.375, 0.2171], ["As", 0.3858, 0.125, 0.2171], ["As", 0.1142, 0.875, 0.2171], ["As", 0.3858, 0.625, 0.2171], ["As", 0.6142, 0.375, 0.2171], ["As", 0.8858, 0.125, 0.2171], ["As", 0.6142, 0.875, 0.2171], ["As", 0.8858, 0.625, 0.2171], ["Al", 0.0, 0.25, 0.1737], ["In", 0.25, 0.0, 0.1737], ["Al", 0.0, 0.75, 0.1737], ["In", 0.25, 0.5, 0.1737], ["Al", 0.5, 0.25, 0.1737], ["In", 0.75, 0.0, 0.1737], ["Al", 0.5, 0.75, 0.1737], ["In", 0.75, 0.5, 0.1737], ["As", 0.1142, 0.125, 0.1302], ["As", 0.3858, 0.375, 0.1302], ["As", 0.1142, 0.625, 0.1302], ["As", 0.3858, 0.875, 0.1302], ["As", 0.6142, 0.125, 0.1302], ["As", 0.8858, 0.375, 0.1302], ["As", 0.6142, 0.625, 0.1302], ["As", 0.8858, 0.875, 0.1302], ["Al", 0.0046, 0.9976, 0.0859], ["In", 0.2534, 0.2455, 0.0863], ["Al", 0.9967, 0.4989, 0.0867], ["In", 0.2413, 0.7636, 0.0854], ["Al", 0.5034, 0.9956, 0.0857], ["In", 0.7504, 0.2462, 0.0846], ["Al", 0.4972, 0.5019, 0.0883], ["In", 0.7592, 0.7406, 0.0863], ["As", 0.1065, 0.3656, 0.0452], ["As", 0.3842, 0.1141, 0.0413], ["As", 0.0934, 0.8652, 0.0377], ["As", 0.3994, 0.6429, 0.0461], ["As", 0.591, 0.3629, 0.0467], ["As", 0.901, 0.1286, 0.0414], ["As", 0.6239, 0.869, 0.043], ["As", 0.8927, 0.6204, 0.04], ["Al", 0.995, 0.2674, 0.9873], ["In", 0.2277, 0.0052, 0.0008], ["Al", 0.9984, 0.721, 0.9714], ["In", 0.2358, 0.527, 0.0187], ["Al", 0.5107, 0.2212, 0.9959], ["In", 0.7956, 0.9598, 0.005], ["Al", 0.5303, 0.7321, 0.996], ["In", 0.724, 0.5019, 0.0116], ["N", 0.9702, 0.1931, 0.81], ["Ga", 0.8814, 0.4472, 0.9361], ["Ga", 0.5866, 0.374, 0.7902], ["N", 0.4321, 0.9427, 0.7018], ["N", 0.4582, 0.7382, 0.6285], ["O", 0.9006, 0.4644, 0.8789], ["N", 0.4415, 0.221, 0.5701], ["Ga", 0.3572, 0.3571, 0.59], ["O", 0.7833, 0.3248, 0.8478], ["Al", 0.1504, 0.1995, 0.6394], ["Ga", 0.0886, 0.9773, 0.5214], ["O", 0.6252, 0.2235, 0.7991], ["O", 0.121, 0.0884, 0.6055], ["N", 0.113, 0.7454, 0.83], ["O", 0.4744, 0.6677, 0.8433], ["Al", 0.132, 0.5179, 0.9454], ["Ga", 0.3318, 0.0308, 0.6673], ["Ga", 0.6068, 0.4892, 0.6101], ["O", 0.8643, 0.2632, 0.4805], ["N", 0.7004, 0.5864, 0.8905], ["O", 0.9743, 0.6921, 0.6185], ["N", 0.7728, 0.0112, 0.5261], ["O", 0.6797, 0.3691, 0.5889], ["O", 0.8737, 0.2475, 0.5709], ["O", 0.0595, 0.788, 0.9253], ["O", 0.3502, 0.1194, 0.7488], ["O", 0.772, 0.1322, 0.7499], ["N", 0.3383, 0.8497, 0.7896], ["Ga", 0.964, 0.8905, 0.7503], ["O", 0.294, 0.9267, 0.6262], ["O", 0.8836, 0.8372, 0.695], ["O", 0.7285, 0.8926, 0.7517], ["Ga", 0.9626, 0.1272, 0.9235], ["Ga", 0.549, 0.0709, 0.6904], ["N", 0.2534, 0.3127, 0.6292], ["Ga", 0.1239, 0.476, 0.5515], ["O", 0.9988, 0.2233, 0.638], ["Ga", 0.0084, 0.66, 0.7402], ["Al", 0.3597, 0.9134, 0.5031], ["O", 0.6196, 0.5647, 0.4669], ["O", 0.3065, 0.3369, 0.7036], ["O", 0.7516, 0.0633, 0.8319], ["O", 0.4369, 0.325, 0.7841], ["O", 0.7749, 0.2445, 0.6703], ["Ga", 0.5905, 0.2797, 0.5538], ["O", 0.9418, 0.9318, 0.8056], ["O", 0.6989, 0.3896, 0.7474], ["Ga", 0.742, 0.7271, 0.5436], ["O", 0.6472, 0.6013, 0.56], ["Ga", 0.9217, 0.8577, 0.9106], ["Ga", 0.1915, 0.4584, 0.8627], ["N", 0.8807, 0.7471, 0.8701], ["Ga", 0.6244, 0.7491, 0.6216], ["Ga", 0.6941, 0.0255, 0.7821], ["Ga", 0.4016, 0.2954, 0.661], ["Al", 0.7205, 0.2495, 0.7219], ["O", 0.9912, 0.6403, 0.6866], ["O", 0.3853, 0.4559, 0.4596], ["Ga", 0.8562, 0.1574, 0.5231], ["Al", 0.2484, 0.2154, 0.7291], ["Al", 0.981, 0.7737, 0.663], ["Ga", 0.6255, 0.0572, 0.5047], ["O", 0.2502, 0.2216, 0.8165], ["O", 0.805, 0.4499, 0.5304], ["O", 0.361, 0.8168, 0.5496], ["O", 0.1276, 0.288, 0.7523], ["Ga", 0.71, 0.7246, 0.864], ["N", 0.0274, 0.3953, 0.9527], ["Al", 0.9388, 0.3281, 0.8502], ["O", 0.2705, 0.4714, 0.9603], ["Ga", 0.8564, 0.8825, 0.5006], ["Ga", 0.9275, 0.1598, 0.7566], ["O", 0.662, 0.5966, 0.645], ["Ga", 0.8, 0.507, 0.7619], ["O", 0.7166, 0.6336, 0.7381], ["O", 0.5928, 0.4596, 0.8343], ["N", 0.3047, 0.8121, 0.8841], ["O", 0.2545, 0.0185, 0.5212], ["Ga", 0.6155, 0.5205, 0.9311], ["Al", 0.7422, 0.7523, 0.7734], ["N", 0.1065, 0.8584, 0.5622], ["Ga", 0.8468, 0.3966, 0.5843], ["Ga", 0.3608, 0.1396, 0.5274], ["N", 0.4606, 0.4401, 0.6284], ["Ga", 0.9918, 0.5316, 0.6433], ["O", 0.4706, 0.4853, 0.9087], ["O", 0.6588, 0.1832, 0.9032], ["N", 0.2506, 0.3384, 0.895], ["O", 0.9106, 0.2959, 0.7233], ["O", 0.9332, 0.0083, 0.8902], ["Ga", 0.3266, 0.9426, 0.9118], ["Ga", 0.4006, 0.959, 0.758], ["O", 0.074, 0.3879, 0.8303], ["Ga", 0.4046, 0.5877, 0.6503], ["O", 0.4733, 0.0285, 0.5172], ["O", 0.8692, 0.2073, 0.957], ["O", 0.11, 0.1421, 0.4561], ["O", 0.4826, 0.6404, 0.6989], ["N", 0.2009, 0.1176, 0.6845], ["Ga", 0.166, 0.7388, 0.8841], ["Al", 0.3648, 0.3865, 0.9305], ["O", 0.6775, 0.8194, 0.9095], ["O", 0.6645, 0.2098, 0.5135], ["N", 0.4476, 0.269, 0.9506], ["N", 0.6846, 0.0218, 0.6704], ["O", 0.6403, 0.7872, 0.6802], ["Ga", 0.0821, 0.0126, 0.6913], ["O", 0.4184, 0.9073, 0.4556], ["O", 0.6416, 0.1559, 0.9861], ["N", 0.0962, 0.795, 0.7416], ["Ga", 0.651, 0.5026, 0.5172], ["Ga", 0.7395, 0.9779, 0.5808], ["O", 0.083, 0.1705, 0.9583], ["N", 0.1124, 0.6308, 0.5367], ["Al", 0.0293, 0.3885, 0.7306], ["O", 0.9031, 0.6132, 0.942], ["O", 0.0121, 0.4661, 0.5899], ["Al", 0.5059, 0.1066, 0.6037], ["N", 0.1221, 0.5774, 0.8936], ["O", 0.0723, 0.8941, 0.6547], ["Ga", 0.1471, 0.9348, 0.6077], ["O", 0.8618, 0.051, 0.6107], ["O", 0.0933, 0.6504, 0.4499], ["Ga", 0.551, 0.8968, 0.9241], ["N", 0.8634, 0.8279, 0.9635], ["N", 0.4676, 0.0119, 0.9038], ["Ga", 0.6768, 0.2032, 0.85], ["Al", 0.7536, 0.1246, 0.6395], ["Al", 0.7441, 0.4778, 0.8534], ["Ga", 0.912, 0.059, 0.8356], ["O", 0.2844, 0.4453, 0.5515], ["N", 0.7315, 0.409, 0.9519], ["Al", 0.4032, 0.8572, 0.5973], ["Ga", 0.116, 0.2173, 0.5068], ["O", 0.1125, 0.6245, 0.9813], ["O", 0.8938, 0.7376, 0.7733], ["O", 0.2456, 0.8136, 0.488], ["Ga", 0.4718, 0.7994, 0.6821], ["O", 0.2186, 0.9964, 0.9423], ["Al", 0.6339, 0.6397, 0.695], ["O", 0.961, 0.5087, 0.7522], ["O", 0.6778, 0.7833, 0.8168], ["O", 0.537, 0.0272, 0.7759], ["Ga", 0.0045, 0.7299, 0.5677], ["Al", 0.3612, 0.3033, 0.8345], ["N", 0.7217, 0.8214, 0.5879], ["Ga", 0.7464, 0.9051, 0.6966], ["Al", 0.1159, 0.2596, 0.8059], ["Al", 0.9161, 0.3173, 0.6675], ["N", 0.899, 0.73, 0.5254], ["O", 0.6563, 0.126, 0.5975], ["N", 0.636, 0.6312, 0.9748], ["Ga", 0.2173, 0.7543, 0.5365], ["N", 0.9908, 0.9334, 0.4785], ["O", 0.9437, 0.5178, 0.4719], ["Ga", 0.3669, 0.3922, 0.5064], ["N", 0.2819, 0.2537, 0.4981], ["O", 0.8582, 0.4364, 0.6392], ["O", 0.6212, 0.0711, 0.4503], ["Ga", 0.1234, 0.288, 0.9205], ["O", 0.4734, 0.2395, 0.86], ["N", 0.0604, 0.4126, 0.6787], ["Ga", 0.961, 0.6128, 0.887], ["O", 0.0555, 0.3669, 0.5164], ["O", 0.4727, 0.8233, 0.962], ["O", 0.7143, 0.7989, 0.4917], ["N", 0.0184, 0.12, 0.5369], ["Al", 0.9131, 0.3943, 0.4989], ["N", 0.9849, 0.0356, 0.7302], ["O", 0.5718, 0.2074, 0.72], ["Al", 0.0082, 0.6459, 0.4941], ["Ga", 0.1888, 0.8024, 0.7866], ["Al", 0.2126, 0.4211, 0.6683], ["Ga", 0.7525, 0.712, 0.9465], ["Ga", 0.3851, 0.7876, 0.8382], ["Ga", 0.7143, 0.2468, 0.9504], ["Ga", 0.4897, 0.1812, 0.7691], ["N", 0.4469, 0.143, 0.6531], ["Al", 0.9753, 0.1433, 0.5916], ["O", 0.3409, 0.4595, 0.8389], ["Ga", 0.9617, 0.7822, 0.8243], ["O", 0.5023, 0.9626, 0.5975], ["O", 0.7975, 0.5478, 0.8118], ["O", 0.5249, 0.4075, 0.5263], ["O", 0.0012, 0.2371, 0.8868], ["Al", 0.4695, 0.528, 0.8569], ["O", 0.2574, 0.5586, 0.6593], ["Ga", 0.4907, 0.1704, 0.9088]]}, "definitions": "The barrier for holes is the channel's valence edge less the insulator's, and that for electrons is the insulator's conduction edge less the channel's. By our own rule, the glass's valence edge passes over one filled level for every 20 anions, which in oxides usually puts it 0.2 to 0.7 eV under the highest, and with nitrogen can put it further. Its conduction edge passes over up to as many empty levels that are spread over fewer than ten atoms.", "run_times": ["r²SCAN and HSE06 on the channel's crystal in our DFT code (8 atoms): 322 s on 16 vCPUs (Intel Xeon).", "melt, quench and vibrations of the glass with PET-MAD, 6 runs (129 atoms): 3,050 to 4,004 s each on 4 vCPUs (AMD EPYC).", "r²SCAN relaxation of the glass in our DFT code, 6 runs (129 atoms): 147 to 541 s each on 16 vCPUs (AMD EPYC, Intel Xeon).", "levels of the glass in our DFT code, once with HSE06 and twice with dielectric-dependent PBE0, 6 runs (129 atoms): 323 to 1,130 s each on 16 vCPUs (AMD EPYC, Intel Xeon).", "melt and quench of the insulator on the channel with PET-MAD, 10 runs (276 atoms): 1,274 to 2,020 s each on 16 vCPUs (AMD EPYC).", "r²SCAN relaxation of the stack in our DFT code, 10 runs (276 atoms): 225 to 588 s each on 16 vCPUs (AMD EPYC, Intel Xeon)."]}